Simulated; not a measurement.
{"formula": "CaTiGeO5", "space_group": "C2/c", "property": "relaxed structure and formation energy", "method": {"name": "r²SCAN", "program": "dft", "known_error": "On oxides and halides in our tests, it missed measured formation enthalpies by 0.07 eV per atom and volumes by 1% on average. Its competing phases and elements may have used any of our builds. Put on one zero, their energies agreed within 0.13 meV per atom in nine of ten, but about one magnetic run in fifty ended in another state."}, "notes": ["A learned potential took the relaxation's first steps, and DFT finished it. No distortion of lower symmetry was looked for, except any that an order of spins or orbitals brings, so the crystal may be unstable against one.", "The hull is built from a list of measured and predicted phases of these elements, in the same method. Most of those were relaxed by a learned potential and then loosely by DFT, which in a few left the potential's cell as it was.", "In our tests the cohesive energies of 22 transition metals missed by 0.4 eV per atom on average, and a compound carries its elements' errors in proportion.", "A label such as O1 counts that element's sites, in the structure's order.", "The formation energy is relative to fcc Ca, ω-Ti (lower in r²SCAN than its usual form), diamond Ge and O₂ molecules.", "In a wide-gap oxide of Ti, V, Nb, Ta, Mo or W, the gap in r²SCAN is typically 0 to 15% below the measured edge of absorption, by our tests."], "structure": {"cell": {"a": 6.67, "b": 8.881, "c": 7.133, "beta": 113.68}, "sites": [["Ca", "4e", 0, 0.3256, 0.25], ["Ti", "4a", 0, 0, 0], ["Ge", "4e", 0, 0.6815, 0.25], ["O", "4e", 0, 0.0669, 0.25], ["O", "8f", 0.1055, 0.2088, 0.6065], ["O", "8f", 0.1902, 0.4424, 0.921]], "relaxed_in": "r²SCAN", "before_relaxation": {"source": "a calculated one from the Materials Project", "space_group": "C2/c", "cell": {"a": 6.731, "b": 8.975, "c": 7.213, "beta": 113.84}, "sites": [["Ca", "4e", 0, 0.3274, 0.25], ["Ti", "4a", 0, 0, 0], ["Ge", "4e", 0, 0.6833, 0.25], ["O", "4e", 0, 0.0675, 0.25], ["O", "8f", 0.1075, 0.2071, 0.608], ["O", "8f", 0.1901, 0.4407, 0.9211]]}}, "values": {"formation_energy_eV_per_atom": -2.863, "energy_above_hull_meV_per_atom": 0, "cohesive_energy_eV_per_atom": 5.97, "band_gap_eV": 3.27, "gap_is_direct": false, "least_direct_gap_eV": 3.34, "density_g_per_cm3": 4.13, "volume_Å3_per_atom": 12.09, "magnetic_order": "none", "dimensions_of_bonding": 3, "is_polar": false, "nearest_neighbours_Å": {"Ge–O": 1.75, "Ti–O": 1.88, "Ca–O": 2.3}, "neighbours": {"Ca": "9 O (7 at 2.30 to 2.57 and 2 at 3.25 Å) and 1 Ge at 3.16 Å [2 more O at 3.67 Å]", "Ti": "6 O (2 at 1.88, 2 at 1.98 and 2 at 2.02 Å) [TiO₆ octahedron, angles 86 to 94°]", "Ge": "4 O at 1.75 Å [GeO₄ tetrahedron, angles 102 to 114°]", "O1": "2 Ti at 1.88 Å (143° apart) and 1 Ca at 2.30 Å", "O2": "1 Ge at 1.75 Å, 1 Ti at 2.02 Å (Ge–O–Ti 125°) and 2 Ca at 2.43 and 2.57 Å", "O3": "1 Ge at 1.75 Å, 1 Ti at 1.98 Å (Ge–O–Ti 138°) and 2 Ca at 2.47 and 3.25 Å"}, "shortest_distances_of_other_pairs_Å": {"Ti–Ge": 3.34, "Ca–Ti": 3.4, "Ti–Ti": 3.57, "Ge–Ge": 3.97}, "lowest_mixture_of_other_formulas": [{"formula": "CaGe2O5", "space_group": "Pbam", "share_of_atoms": 0.5, "formation_energy_eV_per_atom": -2.285, "structure_is_from": "the Materials Project"}, {"formula": "CaTi2O5", "space_group": "Pbam", "share_of_atoms": 0.5, "formation_energy_eV_per_atom": -3.408, "structure_is_by_analogy": true}], "energy_above_that_mixture_meV_per_atom": -16}, "notes_on_the_results": {"notes": ["Through its 9 O, Ca shares edges with 4 Ca, 4 Ti and 3 Ge, and corners with 2 Ti and 2 Ge. Through its 6 O, Ti shares edges with 4 Ca, and corners with 2 Ca, 2 Ti (Ti–O–Ti 143°) and 4 Ge. Through its 4 O, Ge shares edges with 3 Ca, and corners with 2 Ca and 4 Ti.", "The CaGe₂O₅ in the mixture lies 2 meV per atom below a measured form, which is in space group P-1 (COD 8103645).", "Another structure of this formula, one from the Materials Project in space group P2_1/c, is level with the crystal, and has nearly the same volume.", "The relaxed crystal is itself among the listed phases, one from the Materials Project, and the Materials Project or the COD lists a sample in its space group.", "No moments survive from a start with parallel spins.", "The band gap is indirect, from a point near k = (0.34, 0, −0.31) to Γ. The least direct gap lies at Γ. Here k is in the reciprocal axes of the conventional cell."]}, "run_times": {"relaxation_and_ground_state": ["r²SCAN single point (16 atoms, 48 k-points, spin-polarised): 8 s on 4 vCPUs (AMD EPYC).", "r²SCAN single point (16 atoms, 245 k-points): 8 s on 16 vCPUs (AMD EPYC).", "r²SCAN relaxation (16 atoms, 48 k-points, 5 steps): 8 s on 16 vCPUs (AMD EPYC).", "r²SCAN single point with band energies (16 atoms, 48 k-points, bands at 108 k-points): 7 s on 16 vCPUs (AMD EPYC).", "r²SCAN single point with band energies (16 atoms, 48 k-points, bands at 15 k-points): 10 s on 4 vCPUs (AMD EPYC).", "Together these used 7.3 vCPU-minutes."]}}